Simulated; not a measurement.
{"material": "amorphous La₂Hf₂O₇", "defect": "Y in place of La", "method": "These results are calculated by density functional theory, in the hybrid HSE06 unless a key names another functional. The film is modelled by 6 periodic cells, with no surface, which were chosen from 8 for a low energy and a wide gap. First the learned potential PET-MAD-S 1.6 quenched them from the melt at about 80 K/ps, with springs to keep hot anions from pairing. r²SCAN then aged each by keeping whichever of over 100 local disturbances lowered it, and r²SCAN+rVV10 relaxed it to zero stress. Plain r²SCAN then relaxed its atoms once more. Each site is a random La atom of a cell. The film only relaxes about the defect, and isn't melted or annealed with it, so an impurity that was there during growth may be bonded otherwise. Our plane-wave PAW DFT code relaxed each charge at fixed volume and spin, first in r²SCAN (500 eV) from distorted starts and from the neighbouring charges' structures, and then in HSE06 (450 eV) from the best of those, at Γ. Spin–orbit coupling and zero-point motion are left out. Charged cells have Kumagai and Oba's correction, and vertical levels that of Gake et al., both in our own code, with the film's dielectric constants from perturbation theory in r²SCAN, at Γ in one to three of its cells.", "known_error": "In our tests, mostly on vacancies, H and main-group guests in oxides and nitrides, a site's thermodynamic level in HSE06 moved by 0.05 eV in VASP at the same structures (root mean square), by 0.2 in a cell four times as large, and by 0.2 with 60% more starts, which moved a mean of six sites by 0.1. Most hardly moved, and a few by 1 eV or more. Those starts moved HSE06's vertical levels by 0.4 eV, and formation energies in both HSE06 and r²SCAN by 0.2, apart from two sites in Si₃N₄. Where we compared them, HSE06's gaps of such cells lay from about 1.5 eV under measured ones (SiO₂ and AlN) to about 1 over (Nb₂O₅), so whether a level near an edge is in a real film's gap isn't settled.", "check_against_measurements": "In HSE06, eleven vertical levels in amorphous oxides were 0.9 eV from measured absorption, photoemission and detrapping energies (root mean square), which misses our bar of 0.6, though an absorption also has the attraction that these leave out. The error in a change was 1.2 eV, against 2.1 for predicting none. HSE06's thermodynamic levels in two silicate glasses failed against redox potentials in melts: under 80% of pairs were in order, and changes were worse than predicting none. A melt compensates each charge and these cells don't, and the errors follow the defect's charge, by about 1 eV for each unit.", "definitions": "A level is the Fermi level at which two relaxed charges are equal in energy, whatever barrier lies between them. A vertical level keeps the atoms of its first charge, and has no attraction between electron and hole. Each method's edges are its own highest filled and lowest empty levels of the same cell with nothing added. They can be tail states, and they and the film's own traps can lie on the miscoordinated atoms that a fast quench leaves. U is the level at which a charge gains an electron less that at which it loses one. It is given only at sites where every carrier is on or beside the defect, and the spin on the Y changes in both steps with no bond between anions made or broken, so its mean needn't be the difference of the mean levels. A carrier counts as spread if under about half of it lies in a sphere of 15 atoms' volume. So small a cell can't hold a shallow, hydrogen-like state. A state with no unpaired electron is spin-restricted. Each method has its own state of each charge, which is the lowest that it found, except that one with a spread carrier has to be 0.7 eV lower to count, and one with a carrier trapped elsewhere 0.5 eV. Charges that weren't tried can be lower, as the film itself can trap further carriers. A bond is any contact within 0.45 Å of the covalent radii's sum that no third atom bridges at over 80°. Formation energies have the Fermi level at the method's own valence edge, and exchange atoms with hcp Y and double hcp La. They leave out what the glass itself gained, where undoing the defect shows a gain. If the Y held all the change, its formal valence would be the charge plus 3. An atom's spin or share is that in its Voronoi cell.", "charges_tried": ["+1", "0", "−1"], "site": "2 of 6", "place_angstrom": [7.42, 7.18, 9.24], "bonds_of_the_La_that_was_there_in_r2scan": "O at 2.36, O at 2.39, O at 2.39, O at 2.41, O at 2.51, O at 2.65, O at 2.94 Å", "the_host_cells_atoms_by_number_of_bonds_in_r2scan": {"Hf": {"5": 1, "6": 17, "7": 2}, "La": {"6": 1, "7": 10, "8": 9}, "O": {"3": 13, "4": 55, "5": 2}}, "structure_before_relaxing_made_from_the_r2scan_host": {"lattice_angstrom": [[11.857, -0.414, -0.099], [-0.416, 11.596, -0.217], [-0.102, -0.222, 11.508]], "positions_angstrom": {"Hf1": [1.47, 8.93, 4.31], "Hf2": [7.55, 11.41, 9.26], "Hf3": [2.29, 0.39, 5.08], "Hf4": [8.25, 9.56, 6.83], "Hf5": [4.91, 8.23, 5.99], "Hf6": [11.11, 3.63, 7.07], "Hf7": [2.68, 2.45, 7.59], "Hf8": [8.72, 3.78, 10.34], "Hf9": [5.84, 8.78, 2.05], "Hf10": [3.91, 6.33, 3.32], "Hf11": [2.47, 0.66, 10.66], "Hf12": [2.04, 5.89, 6.21], "Hf13": [1.35, 3.38, 4.1], "Hf14": [3.97, 5.89, 11.33], "Hf15": [1.48, 6.65, 9.42], "Hf16": [10.89, 9.5, 9.53], "Hf17": [10.26, 7.0, 11.41], "Hf18": [7.69, -0.51, 4.3], "Hf19": [4.22, 3.43, 1.7], "Hf20": [9.77, 8.72, 3.21], "La21": [5.21, -0.06, 6.84], "La22": [10.74, 7.18, 7.08], "La23": [10.96, 1.38, 10.07], "La24": [7.7, 6.03, 5.31], "La25": [7.95, 2.4, 7.23], "La26": [4.32, 0.1, 2.28], "La27": [1.73, 8.95, 0.97], "La28": [7.31, 5.66, 1.47], "La29": [10.96, 5.64, 3.89], "La30": [11.07, 0.12, 6.3], "La31": [4.85, 9.31, 10.22], "La32": [5.19, 2.8, 4.82], "La33": [0.51, 0.69, 2.02], "La34": [8.5, 10.74, 0.86], "La35": [9.25, 2.46, 13.62], "La36": [2.11, 9.68, 7.72], "La37": [0.96, 4.46, 0.63], "La38": [5.74, 2.06, 10.44], "La39": [5.1, 4.9, 7.87], "O40": [9.47, 7.31, 1.72], "O41": [0.18, 6.56, 11.34], "O42": [2.83, 4.45, 7.37], "O43": [2.36, 5.15, 4.14], "O44": [7.68, 3.36, 12.08], "O45": [3.18, 9.29, 5.47], "O46": [6.01, 6.85, 7.01], "O47": [8.44, 7.58, 7.09], "O48": [0.46, 4.56, 5.57], "O49": [6.06, 12.42, 8.31], "O50": [9.37, 10.76, 10.06], "O51": [0.77, 7.41, 5.57], "O52": [10.29, 9.56, 7.52], "O53": [0.75, -0.14, 9.64], "O54": [4.74, 2.51, 7.17], "O55": [2.75, 0.4, 7.08], "O56": [2.85, 7.63, 10.77], "O57": [10.05, 2.2, 6.11], "O58": [8.96, -0.02, 7.62], "O59": [8.43, 0.64, 2.88], "O60": [0.64, 10.4, 5.58], "O61": [9.88, 5.11, 6.14], "O62": [6.47, 9.71, 5.75], "O63": [8.68, 4.9, 3.2], "O64": [0.57, 1.38, 4.38], "O65": [9.73, 7.69, 9.58], "O66": [5.12, 4.34, 0.11], "O67": [0.5, 8.48, 9.04], "O68": [8.51, 1.71, 10.03], "O69": [-0.65, 9.48, 0.07], "O70": [7.18, 9.48, 8.64], "O71": [-0.2, 3.97, 2.82], "O72": [-0.09, 8.36, 3.09], "O73": [9.03, 10.28, 4.98], "O74": [2.38, 5.06, 10.33], "O75": [3.85, 6.52, 5.47], "O76": [6.32, 11.29, 10.86], "O77": [8.59, 5.75, 10.93], "O78": [9.68, 7.43, 4.75], "O79": [12.14, 5.31, 7.94], "O80": [10.36, 10.38, 2.35], "O81": [3.57, -0.82, 9.81], "O82": [5.65, 10.54, 3.06], "O83": [0.52, 2.46, 7.78], "O84": [4.5, 9.31, 7.7], "O85": [6.87, 8.73, 0.28], "O86": [2.62, 2.49, 5.44], "O87": [9.87, 3.48, 8.65], "O88": [2.58, 7.15, 7.83], "O89": [4.27, 9.59, 1.01], "O90": [10.33, 0.79, 12.39], "O91": [1.82, 11.26, 0.56], "O92": [6.94, 0.99, 5.46], "O93": [1.8, 10.71, 3.19], "O94": [10.45, 3.43, 11.41], "O95": [7.0, 3.92, 9.13], "O96": [7.82, 9.27, 2.79], "O97": [5.08, 6.91, 1.48], "O98": [4.06, 1.74, 0.41], "O99": [5.15, 4.68, 3.15], "O100": [6.73, 4.14, 6.11], "O101": [5.57, 7.63, 3.92], "O102": [2.45, 2.71, 2.51], "O103": [5.44, 2.16, 2.59], "O104": [2.64, 7.91, 2.95], "O105": [3.31, 2.07, 9.43], "O106": [3.05, 5.3, 1.53], "O107": [5.27, 6.45, 9.89], "O108": [12.99, 1.82, -0.18], "O109": [3.8, 12.15, 4.46], "Y110": [7.42, 7.18, 9.24]}}, "gap_in_hse06_ev": 5.18, "gap_in_r2scan_ev": 4.05, "levels": [{"charges": "+1/0", "above_valence_edge_in_hse06_ev": 0.73, "below_conduction_edge_in_hse06_ev": 4.45, "above_valence_edge_in_r2scan_ev": 0.06, "notes_on_hse06": ["Here a carrier lies mainly on the film's atoms beyond the defect's first neighbours at charge +1, in a trap that the film has anyway or that the defect made."]}, {"charges": "0/−1", "above_valence_edge_in_hse06_ev": 4.66, "below_conduction_edge_in_hse06_ev": 0.53, "above_valence_edge_in_r2scan_ev": 3.84}], "vertical_levels": [{"from_charge": "−1", "to_charge": "0", "above_valence_edge_in_hse06_ev": 3.64, "below_conduction_edge_in_hse06_ev": 1.55}], "states_in_hse06": [{"charge": "+1", "unpaired_electrons": 1, "carriers": "some trapped elsewhere in the film", "lowest_of_the_charges_tried_at_fermi_levels": "below 0.73 eV", "formation_energy_in_r2scan_ev": -0.14, "correction_included_in_hse06_ev": 0.01, "bonds_of_the_added_Y": "O at 2.22, O at 2.26, O at 2.27, O at 2.34, O at 2.35, O at 2.41 Å", "atoms_with_most_spin": [{"atom": "O46", "spin": 0.64, "from_the_added_atom_angstrom": 3.2, "bonds": "Hf at 2.13, La at 2.46, La at 2.47 Å"}, {"atom": "O47", "spin": 0.29, "from_the_added_atom_angstrom": 2.4, "bonds": "Hf at 2.11, Y at 2.41, La at 2.49, La at 2.58 Å"}], "other_minima": [{"uncorrected_energy_over_this_in_hse06_ev": 0.09, "unpaired_electrons": 1}, {"uncorrected_energy_over_this_in_hse06_ev": 0.17, "unpaired_electrons": 1}], "unpaired_electrons_tried_in_either_method": [1], "starts": {"HSE06": 3, "r²SCAN": 9}, "largest_force_ev_per_angstrom": 0.02, "relaxed_positions_of_atoms_that_moved_over_0.15_angstrom": {"Hf4": [8.15, 9.44, 6.85], "Hf5": [4.82, 8.35, 5.83], "La22": [10.63, 7.06, 7.18], "La24": [7.78, 5.88, 5.27], "O46": [6.07, 6.88, 6.75], "O47": [8.16, 7.38, 7.32], "O52": [10.17, 9.42, 7.52], "O58": [8.87, -0.16, 7.59], "O78": [9.57, 7.46, 4.87], "O82": [5.71, 10.61, 2.93], "O85": [6.92, 8.66, 0.12], "O101": [5.4, 7.81, 3.8], "Y110": [7.46, 7.38, 9.63]}}, {"charge": "0", "unpaired_electrons": 0, "lowest_of_the_charges_tried_at_fermi_levels": "above 0.73 eV and below 4.66 eV", "formation_energy_in_r2scan_ev": -0.07, "bonds_of_the_added_Y": "O at 2.21, O at 2.25, O at 2.27, O at 2.29, O at 2.45, O at 2.53 Å", "unpaired_electrons_tried_in_either_method": [0], "starts": {"HSE06": 2, "r²SCAN": 8}, "largest_force_ev_per_angstrom": 0.019, "relaxed_positions_of_atoms_that_moved_over_0.15_angstrom": {"O77": [8.52, 5.79, 10.79], "O107": [5.43, 6.53, 9.93]}}, {"charge": "−1", "unpaired_electrons": 1, "carriers": "on or beside the defect", "lowest_of_the_charges_tried_at_fermi_levels": "above 4.66 eV", "formation_energy_in_r2scan_ev": 3.77, "correction_included_in_hse06_ev": 0.13, "bonds_of_the_added_Y": "O at 2.25, O at 2.29, O at 2.31, O at 2.33, O at 2.45, O at 2.61 Å", "atoms_with_most_spin": [{"atom": "Y110", "spin": 0.29}], "other_minima": [{"uncorrected_energy_over_this_in_hse06_ev": -0.24, "unpaired_electrons": 1, "carriers": "some trapped elsewhere in the film"}], "unpaired_electrons_tried_in_either_method": [1], "starts": {"HSE06": 2, "r²SCAN": 8}, "largest_force_ev_per_angstrom": 0.012, "relaxed_positions_of_atoms_that_moved_over_0.15_angstrom": {"La24": [7.78, 5.97, 5.44], "La39": [5.25, 4.86, 7.92], "O95": [6.9, 3.64, 9.18], "O107": [5.44, 6.5, 9.93]}}]}